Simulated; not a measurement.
{"formula": "Nb6P2N", "space_group": "C2/m", "property": "Bader charges", "method": {"name": "r²SCAN, with Bader's analysis of the density", "program": "our DFT code", "known_error": "In our tests on over 100 crystals, our DFT code's and VASP's mean charges of an element differed by 0.01 e in the median, and by about 0.3 e at most, in perchlorates, where our DFT code's match a calculation with all the electrons."}, "notes": ["Sites are numbered by element in the order of the structure's list, and are given only where an element's atoms differ by 0.05 e or more.", "A Bader charge is not an oxidation state: in a salt it's usually smaller, and in an alloy it also counts how the atoms share the space.", "Our own script averages the atoms' charges, and gives any maximum of the density on a bond between two like atoms of a non-metal or metalloid to those atoms.", "Electrons between the atoms, as in an electride, count as an atom's unless the density has a maximum there."], "values": {"mean_charges_e": {"Nb": 0.82, "P": -1.6, "N": -1.74}, "charges_of_unlike_sites_e": {"Nb1": 0.83, "Nb2": 0.51, "Nb3": 1.14}, "mean_basin_volumes_Å3": {"Nb": 15.0, "P": 17.6, "N": 10.2}}, "structure": {"cell": {"a": 10.411, "b": 3.353, "c": 7.759, "beta": 91.35}, "sites": [["Nb", "4i", 0.0467, 0, 0.7265], ["Nb", "4i", 0.3521, 0, 0.5654], ["Nb", "4i", 0.3694, 0, 0.9497], ["P", "4i", 0.2619, 0, 0.2459], ["N", "2a", 0, 0, 0]], "relaxed_in": "r²SCAN", "starting_structure": "a calculated one from the Alexandria database"}, "ground_state": {"method": "r²SCAN", "program": "our DFT code", "energy_above_hull_meV_per_atom": 67, "magnetic_order": "none"}, "run_times": {"this_property": ["Our DFT code, r²SCAN single point with Bader charges (9 atoms, 750 k-points): 15 s on 16 vCPUs (AMD EPYC)."]}}